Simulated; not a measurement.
{"formula": "SrSn2Cl6·5H2O", "space_group": "C2/c", "property": "point defect", "of": {"defect": "Cl vacancy", "site": ["Cl", "8f", 0.0576, 0.3668, 0.5935]}, "method": {"name": "r²SCAN+rVV10 supercell at one k-point, searched from several starting structures in PBEsol, corrected for its size, and set against HSE06's band edges", "program": "VASP 6.6.1, with our DFT code for the band edges and the permittivity, and pydefect 0.10.1 for the correction", "known_error": "Seven anion vacancies' levels were 0.6 eV from measured ones on average; formation energies were 0.5 eV off for Schottky and Frenkel pairs, nearly all in halides, and a like calculation of neutral oxygen vacancies was 0.8 eV off."}, "notes": ["Charges from +1 to −3 were calculated, in a supercell of 96 atoms whose images lie 10.6 Å apart. There, at one mean-value k-point, away from Γ, VASP relaxed 17 defect structures with PBEsol, and then, with r²SCAN+rVV10, the best at each charge that the defect held. A relaxation stops, often at its first step in the second functional, once it is predicted to gain under 4 meV more in the first or 8 meV in the second, and that gain is counted. One that runs out of steps may have up to 50 meV left. The size correction (after Kumagai and Oba) uses a static permittivity of 9.8 to 15.2 by axis. Of three sites it is on the one that is lowest at a charge of +1, by 0.16 and 0.20 eV in PBEsol. Its other charges were started only there, and on another site its levels may differ.", "Only the nearest neighbours are listed, so longer bonds may be left out.", "The remaining notes are on the crystal's structure and ground state.", "The gap in r²SCAN+rVV10 is typically 20 to 30% too narrow, by our tests."], "caution": "Some of these results are doubtful; see the notes after them.", "structure": {"cell": {"a": 14.737, "b": 11.898, "c": 8.95, "beta": 115.77}, "sites": [["Sr", "4e", 0, 0.0076, 0.25], ["Sn", "8f", 0.1331, 0.3954, 0.9806], ["O", "4e", 0, 0.218, 0.25], ["O", "8f", 0.0757, 0.0911, 0.5627], ["O", "8f", 0.1822, 0.0737, 0.3152], ["H", "8f", 0.0573, 0.2673, 0.2741], ["H", "8f", 0.0567, 0.1702, 0.5439], ["H", "8f", 0.1489, 0.0936, 0.6241], ["H", "8f", 0.1861, 0.117, 0.2259], ["H", "8f", 0.2226, 0.1152, 0.4157], ["Cl", "8f", 0.0576, 0.3668, 0.5935], ["Cl", "8f", 0.1416, 0.1739, 0.9634], ["Cl", "8f", 0.1909, 0.3592, 0.3004]], "relaxed_in": "r²SCAN+rVV10", "starting_structure": "a calculated one from the Materials Project"}, "values": {"stable_charges": null, "transition_levels": null, "formation_energy_with_fermi_level_at_valence_band_top_eV": null, "formation_energy_with_fermi_level_in_mid_gap_eV": null}, "ground_state": {"method": "r²SCAN+rVV10", "program": "our DFT code", "energy_above_hull_meV_per_atom": 2, "magnetic_order": "none"}, "notes_on_the_results": {"notes": ["The band edges are HSE06's, by our DFT code, 4.8 eV apart. Aligned by the mean electrostatic potential, HSE06's valence-band top lies 0.34 eV below r²SCAN+rVV10's, and its conduction-band bottom 0.26 eV above r²SCAN+rVV10's, whose gap is 4.22 eV with the supercell's settings. These values leave out spin–orbit coupling, which narrows the ground state's gap by 0.09 eV. Unless it is said below, a deep level stays put while those edges move, so its depth changes by that edge's shift.", "The defect's levels aren't settled, since at a charge of −3 a run didn't finish or didn't settle.", "The study goes on without counting those runs of the defect, so none of the numbers below is settled. As the Fermi level rises through the gap, the defect's charge goes from +1 to −1, then −2, then −3. (+1/−1) lies 3.04 eV above the valence-band top and 1.78 eV below the conduction-band bottom. It takes more than one electron at once, but there the charge 0 lies 0.08 eV higher, so near that a negative U isn't shown. (−1/−2) lies 3.47 eV above the valence-band top and 1.35 eV below the conduction-band bottom. (−2/−3) lies 3.87 eV above the valence-band top and 0.95 eV below the conduction-band bottom. A missing state could only deepen the donor level.", "At a charge of +1, its nearest H (at first 2.38 Å away) moves about 0.2 Å outwards, and its nearest Sn (at first 2.61 Å away) moves about 0.5 Å outwards. At a charge of −1, one Sn atom nearby moves 1.5 Å towards the site, and then has 2 Cl at 2.56 to 2.61 Å and 1 H at 3.11 Å. At a charge of −2, with one unpaired electron and 67% of the atoms' spin on two Sn, one Sn atom nearby moves 2.4 Å towards the site, and then has 1 Cl at 2.66 Å, 3 H at 2.91 to 3.22 Å and 2 Sn at 3.01 to 3.08 Å. At a charge of −3, one Sn atom nearby moves 1.8 Å towards the site, and then has 1 Cl at 2.60 Å, 1 Sn at 2.75 Å and 2 H at 3.16 Å, while one other Sn atom moves 0.9 Å towards the site.", "Formation energy, not settled: 1.25 eV with the Fermi level in mid-gap (−1.16 eV at the valence-band top and −2.21 eV at the conduction-band bottom), with a chemical potential, counted from the element at 0 K, of −1.41 eV for Cl, in equilibrium with solid SnCl₂ from the Materials Project, solid SnCl₂·2H₂O from the Materials Project, solid SnO₂ from the Materials Project and solid SnCl₄·5H₂O from the Materials Project. By these energies the crystal can't form from Cl₂, H₂ and O₂ at 1000 K and 1 bar (−1.20 eV for Cl, −0.71 eV for H and −1.10 eV for O), so, of the growths that its competing phases allow, the one that needs the least of those gases is taken, whether or not it is the best. Where the energy is below zero, the defect would form until it had moved the Fermi level. These energies put the crystal 2 meV per atom above its competing phases of other formulas, which is within the functional's error, so it is taken as level with them, which narrows the chemical potentials' range or fixes them.", "At a charge of −1 the defect can capture a hole from the valence-band top, which frees 2.96 eV. Its luminescence isn't settled, since its levels aren't, so these numbers are only for information. The atoms then rearrange, by 19.3 amu^½ Å in mass-weighted distance, and give 1.06 eV to phonons, so the emission peaks at 1.90 eV. Of that relaxation, 0.35 eV is the correction for the cell's size, mostly for the ions' polarisation beyond it. The motion and its forces are only those within the cell. An atom moves by 1.5 Å or more, so that distance is too long if a like site lies nearer. By the forces that set off that motion, the phonons' mean energy is 34 meV, and so the Huang–Rhys factor is 32. That makes the band 0.44 eV wide at half its height in the cold, and 0.59 eV at 300 K. The two states' parabolas cross 0.85 eV up, which is the classical barrier to capture without light. Any error in HSE06's gap passes into these energies. This capture is at the level (0/−1), 2.96 eV above the valence-band top and 1.86 eV below the conduction-band bottom. That isn't among the levels above, since the state at a charge of 0 misses being stable by 0.08 eV where it comes nearest. In that state, with one unpaired electron and 68% of the atoms' spin on one Sn, its nearest H (at first 2.38 Å away) moves about 0.2 Å outwards, and its nearest Sn (at first 2.61 Å away) moves about 0.3 Å inwards.", "At a charge of −3 at least one starting structure didn't settle, or rearranged the whole cell, and is left out. At a charge of −2 or −3 the defect has more electrons than its kind usually holds. The extra electrons may be trapped on the host's atoms beside it, and no run shows whether they would be lower if trapped far away."]}, "run_times": {"this_property": ["Our DFT code, r²SCAN single point, 2 runs (48 atoms): 11 s (18 k-points) and 36 s (75 k-points) on 16 vCPUs.", "Our DFT code, r²SCAN single point with band energies, 3 runs (48 atoms, 18 k-points): from 26 s (bands at 45 k-points) to 37 s (bands at 75 k-points) on 16 vCPUs (AMD EPYC), summing to 93 s.", "Our DFT code, HSE06 single point with band energies (48 atoms, 12 k-points, bands at 4 k-points): 3.1 min on 32 vCPUs (AMD EPYC).", "Our DFT code, r²SCAN single point with band energies (48 atoms, 36 k-points, bands at 4 k-points): 13 s on 16 vCPUs (AMD EPYC).", "Our DFT code, r²SCAN DFPT Γ-point phonons, permittivity and Born charges with their ground state (48 atoms, 18 k-points, further k-points of its own for the field's response): 2.3 min on 16 vCPUs (AMD EPYC).", "pydefect, finite-size charge corrections, 19 runs: 2 to 5 s each on 4 vCPUs, summing to 58 s.", "Its runs, timed or not, include those on the perfect crystal, and any on an element, but not those behind its hull of competing phases."]}}